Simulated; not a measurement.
{"stack_from_the_bottom_up": "W(110) | about 3 C atoms per nm² | W(110)", "subject": "The electrical resistance and the adhesion of a join that holds foreign atoms, such as an etch, a precursor or the air leaves, as at the floor of a via in a chip's wiring.", "series": ["Conductors on both sides of about 3 C atoms per nm² (what changes is the conductor)", "C between two crystals of W(110) (what changes is its amount)", "About 3 foreign atoms per nm² between two crystals of W(110) (what changes is their element)"], "method": {"structure": "Plane-wave PAW r²SCAN in our DFT code, at 0 K, with a smooth cutoff centred on 450 eV and no spin–orbit coupling. The slab has 82 atoms and 57 Å², with vacuum beyond it and a dipole correction. Its crystals share one plane lattice, at which each bulk was relaxed along the normal. Each lead's outer planes keep that bulk's spacing, and the upper ones move as one block. The rest was relaxed with 14 k-points in the plane and 0.2 eV of Gaussian smearing, without spin.", "search": "The learned potentials PET-MAD-XS and PET-MAD proposed forms, in 720 relaxations and short anneals. Those varied each crystal's translation and twin, the foreign atoms' places, and the number of each lead's atoms at its face (by whole formula units), which come from or go to its bulk. 4 of 4 independent searches ended within 0.01 J/m² of PET-MAD's lowest. r²SCAN relaxed 12 forms, and the lowest that kept both leads' crystals whole is given. The faces, their orientation and the repeat were chosen, and the foreign atoms were kept at the join and from forming a gas's molecules, so their loss wasn't tried.", "resistance": "Landauer transmission at zero bias between two semi-infinite perfect crystals, from plane-wave PAW DFT in our DFT code, in r²SCAN, PBEsol, LAK (the meta-GGA of Lebeda, Aschebrock and Kümmel) and PBEsol+SOC (with spin–orbit coupling), all on one structure. The junction's potential comes from a slab of 162 atoms, with about 15 Å or more of each crystal, k-points that span 38 Å or more, a Gaussian smearing of 0.1 eV and no search for lower electronic states. Each crystal's potential comes from a bulk run of its own. The plane waves fade out smoothly around 390 eV in r²SCAN, 390 eV in PBEsol, 570 eV in LAK and 390 eV in PBEsol+SOC. The conductance per area, G, is averaged over the electrons' energies at 300 K, with the atoms at rest, and is summed over 100 inequivalent k-points in r²SCAN, on a fixed mesh of 14×14. With G₁ and G₂ the perfect crystals' ballistic conductances, the specific resistance is 1/G − (1/G₁ + 1/G₂)/2, a formula that takes the arriving electrons' directions to be randomised. 1 fΩ m² is 10⁻¹⁵ Ω m².", "adhesion": "The work of separation is the least that was found for a cut at the join, with the foreign atoms free to take any place on either face, so a fast crack may need more. The leads' atoms only relax after each such move, though that can rebuild a face. None comes from or goes to the bulk on parting, so the faces keep any vacancies of the join. The potentials relaxed 686 partings, and r²SCAN their best 6. Those came from two independent searches, whose works agreed within 0.01 J/m². They tried other places for the foreign atoms only in cuts that ran among them or within about a plane of the nearest, though then from any depth, and only relaxed the other cuts. Each half keeps the stack's plane lattice, and was shaken and relaxed by r²SCAN, with no other search for reconstructions. The energies are single points with 30 k-points and 0.15 eV of smearing, extrapolated to none, each with a search for lower electronic states, which tries other magnetic orders in r²SCAN only. PBEsol and RPBE use r²SCAN's structures, scaled evenly to their own mean volume of the two leads."}, "checks_and_errors": {"resistance": "This method missed its lab check. On sharp joins of 27 pairs of elemental metals, the main method differed from the resistances measured in cold, mostly sputtered multilayers by a factor of 1.8 on average, with 16 too high, and several off by over threefold. A magnet counted by a quarter of the sum of its two spins' resistances. Without the 4 pairs that mix most in those samples the mean factor was 1.6. Where two pairs' measurements differ by over 75%, it ordered them rightly 83% of the time. Through a layer of h-BN it was many orders of magnitude under the one measurement, whose transferred sheet may not have been in clean contact. We found no usable measurement for a conducting liner, a residue or a compound's join. As a second code, SIESTA with TBtrans repeated 88 of our smaller junctions in PBEsol, on the same structures and by the same formula. Of those, 53 had a liner or residue, and 81 were drawn at random. It gave no result on 2 more. It hadn't finished 2 more. Our DFT code's whole resistance differed from SIESTA's by a median 1.9%, and by at most 17%.", "adhesion": "Works of adhesion missed our lab check, on 12 similar pairs, nearly all with Cu. Clean cells at 0 K differed from the measurements, most of which were made hot, by 99% of their size on average (10 too high).", "our_tests_of_these_stacks": "In 12 stacks, longer leads with refined k-points moved the resistance by under 4%, but by 9% through graphene. In eight, denser k-points moved the work by under 1%. The structure is far less sure. Nearly tied forms have differed twofold in resistance. In ten such joins a repeat of 1.6 to 2 times the area, with nearly the same amount, changed the resistance by a median 11% and by up to 33%. It changed the work by a median 11% and by up to 43%, except that the weakest join's doubled. Those changes include any misses of the searches. In 12 drawn at random, a search of twice the effort from another seed ended over 0.01 J/m² lower twice and higher twice, by up to 0.09 J/m² (about 4% of a typical work). ", "limits": "A join with foreign atoms is in the lowest form that was found with the conductors' faces free to rearrange, and not as a process would leave it. Leads of one conductor are aligned or twinned, so their clean join has no ordinary grain boundary and little or no resistance, whereas two conductors' has its own. The repeat is too small for wide islands. Semilocal functionals can make an oxide or a halide conduct too well."}, "layers_in_r²SCAN": {"lower W": {"crystal": "bcc", "surface_cells": 8, "principal_strains_in_the_plane_percent": [0.0, 0.0], "strain_along_the_normal_percent": 0.0}, "C": {"atoms": {"C": 2}, "atoms_per_nm2": 3.5, "range_of_their_heights_A": 0.0}, "upper W": {"crystal": "bcc", "surface_cells": 8, "principal_strains_in_the_plane_percent": [0.0, 0.0], "strain_along_the_normal_percent": 0.0, "least_angle_between_its_closest_rows_and_those_of_the_crystal_below_deg": 0}, "the_conductor's_atoms_at_the_join_beyond_two_perfect_faces": 0}, "resistance": {"by_method": {"r²SCAN": {"specific_resistance_fOhm_m2": 0.597, "conductance_per_fOhm_m2": 0.5417, "perfect_crystal's_ballistic_conductance_per_fOhm_m2": 0.8, "percent_of_channels_reflected": 32.3, "change_in_the_resistance_on_every_other_k_point_percent": -2.6}, "PBEsol": {"specific_resistance_fOhm_m2": 0.554, "conductance_per_fOhm_m2": 0.5963, "perfect_crystal's_ballistic_conductance_per_fOhm_m2": 0.89, "percent_of_channels_reflected": 33.0, "change_in_the_resistance_on_every_other_k_point_percent": 2.2}, "LAK": {"specific_resistance_fOhm_m2": 0.619, "conductance_per_fOhm_m2": 0.4866, "perfect_crystal's_ballistic_conductance_per_fOhm_m2": 0.697, "percent_of_channels_reflected": 30.1, "change_in_the_resistance_on_every_other_k_point_percent": 5.2}, "PBEsol+SOC": {"specific_resistance_fOhm_m2": 0.684, "conductance_per_fOhm_m2": 0.4943, "perfect_crystal's_ballistic_conductance_per_fOhm_m2": 0.747, "percent_of_channels_reflected": 33.8, "change_in_the_resistance_on_every_other_k_point_percent": -1.7}}, "range_across_methods_as_percent_of_their_mean": 21.2, "what_it_adds_to_a_via_of_10_by_10_nm_in_r²SCAN_ohm": 5.97}, "adhesion": {"the weakest cut": {"work_of_separation_J_m2": {"r²SCAN": 6.05, "PBEsol": 6.27, "RPBE": 5.29}, "C_atoms_on_each_half": {"lower": 2, "upper": 0}, "outer_layers_of_each_relaxed_half_ending_at_its_face": {"lower": "8 W / 8 W / 2 C", "upper": "8 W / 8 W"}, "work_functions_of_the_parted_faces_in_r²SCAN_eV": {"lower half": 5.33, "upper half": 4.86}}}, "other_low_forms": [{"r²SCAN_energy_over_the_given_form_J_m2": 0.036, "r²SCAN_specific_resistance_fOhm_m2": 0.574}, {"r²SCAN_energy_over_the_given_form_J_m2": 0.072, "r²SCAN_specific_resistance_fOhm_m2": 0.685}], "with_copper_for_comparison": {"Cu(111) | about 3 C atoms per nm² | Cu(111)": {"specific_resistance_fOhm_m2": {"r²SCAN": 0.305, "PBEsol": 0.303, "LAK": 0.311}, "work_of_separation_J_m2": {"r²SCAN": 2.79, "PBEsol": 2.99, "RPBE": 1.94}}}, "bonds_and_charges_in_r²SCAN": {"C": {"its_atoms": {"C": {"atoms": 2, "mean_bader_charge_e": -1.71}}, "their_neighbours": {"C-C": {"shortest_A": 2.81}, "C-W": {"shortest_A": 1.99, "within_2.65_A": {"for_each_atom": 6.0, "mean_A": 2.11}}}, "the_leads'_atoms_that_it_touches_beyond_that_range": {"W": {"atoms": 10, "mean_bader_charge_e": 0.33}}}, "the leads' deeper relaxed planes": {"lower W": {"W": {"atoms": 11, "mean_bader_charge_e": 0.01}}, "upper W": {"W": {"atoms": 16, "mean_bader_charge_e": 0.01}}}, "net_bader_charge_e_per_nm2": {"C": -6.0}}, "notes": ["From the bottom up, the repeat's layers of atoms around the C are 8 W / 8 W / 2 C / 8 W / 8 W, with 2.3, 1.2, 1.2 and 2.3 Å between their mean heights. The plane there that the fewest bonds between the leads' atoms cross has 90% as many as in the lower crystal, counting a bond as fading from 2.83 to 3.16 Å."], "structure": {"about": "The relaxed slab. Its first 16 atoms and its next 16 are perfect crystal, which the lower and the upper lead continue.", "cell_A": [[7.7624, 0.0, 0.0], [2.5875, 7.3185, 0.0], [0.0, 0.0, 34.0]], "atoms_A": [["W", 5.175, 3.659, 8.741], ["W", 5.175, 6.404, 8.741], ["W", 2.587, 1.83, 8.741], ["W", 2.587, 4.574, 8.741], ["W", 0.0, 0.0, 8.741], ["W", 7.762, 2.744, 8.741], ["W", 7.762, 5.489, 8.741], ["W", 5.175, 0.915, 8.741], ["W", 6.469, 4.574, 6.5], ["W", 3.881, 0.0, 6.5], ["W", 3.881, 2.744, 6.5], ["W", 3.881, 5.489, 6.5], ["W", 1.294, 0.915, 6.5], ["W", 1.294, 3.659, 6.5], ["W", 9.056, 6.404, 6.5], ["W", 6.469, 1.83, 6.5], ["W", 8.876, 6.718, 24.625], ["W", 6.289, 2.144, 24.625], ["W", 6.289, 4.888, 24.625], ["W", 3.702, 0.314, 24.625], ["W", 3.702, 3.058, 24.625], ["W", 3.702, 5.803, 24.625], ["W", 1.114, 1.229, 24.625], ["W", 8.876, 3.973, 24.625], ["W", 7.583, 5.803, 26.866], ["W", 4.995, 1.229, 26.866], ["W", 4.995, 3.973, 26.866], ["W", 4.995, 6.718, 26.866], ["W", 2.408, 2.144, 26.866], ["W", 2.408, 4.888, 26.866], ["W", 7.583, 0.314, 26.866], ["W", 7.583, 3.058, 26.866], ["W", 1.111, 1.149, 15.588], ["W", 8.925, 3.938, 15.586], ["W", 8.835, 6.875, 15.773], ["W", 6.222, 2.285, 15.829], ["W", 6.338, 4.866, 15.621], ["W", 3.7, 0.248, 15.613], ["W", 3.709, 2.966, 15.594], ["W", 3.719, 5.693, 15.561], ["W", 2.54, 1.848, 13.263], ["W", 2.655, 4.431, 13.058], ["W", 2.63, 7.157, 13.115], ["W", 7.713, 2.778, 13.301], ["W", 7.766, 5.564, 13.297], ["W", 5.157, 1.024, 13.326], ["W", 5.167, 3.75, 13.293], ["W", 5.179, 6.467, 13.273], ["W", 3.903, 2.726, 10.975], ["W", 3.912, 5.479, 10.941], ["W", 1.29, 0.923, 10.989], ["W", 9.035, 3.654, 10.961], ["W", 9.038, 6.4, 10.972], ["W", 6.46, 1.841, 11.01], ["W", 6.467, 4.589, 11.018], ["W", 3.884, 0.014, 11.015], ["W", 2.412, 2.129, 17.868], ["W", 2.418, 4.874, 17.874], ["W", 7.603, 0.317, 17.914], ["W", 7.605, 3.059, 17.926], ["W", 7.586, 5.791, 17.898], ["W", 4.965, 1.236, 17.947], ["W", 4.974, 3.99, 17.909], ["W", 4.995, 6.701, 17.868], ["W", 1.124, 1.224, 20.145], ["W", 8.886, 3.971, 20.142], ["W", 8.879, 6.713, 20.143], ["W", 6.289, 2.145, 20.146], ["W", 6.287, 4.885, 20.14], ["W", 3.697, 0.307, 20.139], ["W", 3.695, 3.064, 20.139], ["W", 3.701, 5.804, 20.138], ["W", 7.583, 0.314, 22.381], ["W", 7.585, 3.059, 22.382], ["W", 7.584, 5.802, 22.38], ["W", 4.994, 1.228, 22.378], ["W", 4.995, 3.973, 22.38], ["W", 4.996, 6.714, 22.381], ["W", 2.408, 2.141, 22.379], ["W", 2.408, 4.888, 22.38], ["C", 7.026, 1.101, 14.445], ["C", 9.616, 5.612, 14.445]]}, "run_times": ["r²SCAN relaxation of a bulk crystal, in our DFT code (1 atoms): 5 s on 8 vCPUs (AMD EPYC).", "r²SCAN relaxation of the bulk crystals on their common plane lattice, in our DFT code (1 atoms): 11 s on 16 vCPUs (AMD EPYC).", "search for the stack's forms with the learned potentials PET-MAD-XS and PET-MAD, 4 runs (82 atoms): 517 to 920 s each on 16 vCPUs (AMD EPYC, Intel Xeon).", "r²SCAN relaxation of the stack, in our DFT code, 12 runs (81 to 82 atoms): 236 to 852 s each on 16 vCPUs (AMD EPYC, Intel Xeon).", "r²SCAN single point of a strained bulk crystal, in our DFT code (1 atoms): 15 s on 16 vCPUs (AMD EPYC).", "r²SCAN single point, in our DFT code, 5 runs (34 to 82 atoms): 262 to 1,013 s each on 16 vCPUs (AMD EPYC).", "search for the weakest cut with the learned potentials PET-MAD-XS and PET-MAD, 2 runs (82 atoms): 118 to 131 s each on 16 vCPUs (AMD EPYC).", "r²SCAN relaxation of one of the parted halves, in our DFT code, 12 runs (32 to 50 atoms): 49 to 505 s each on 16 vCPUs (AMD EPYC, Intel Xeon).", "PBEsol relaxation of a bulk crystal, in our DFT code (1 atoms): 4 s on 8 vCPUs (AMD EPYC).", "PBEsol single point, in our DFT code, 3 runs (34 to 82 atoms): 297 to 1,044 s each on 16 vCPUs (AMD EPYC, Intel Xeon).", "RPBE relaxation of a bulk crystal, in our DFT code (1 atoms): 5 s on 8 vCPUs (AMD EPYC).", "RPBE single point, in our DFT code, 3 runs (34 to 82 atoms): 131 to 772 s each on 16 vCPUs (AMD EPYC, Intel Xeon).", "r²SCAN transmission in our DFT code, 3 runs (162 atoms): 73 to 88 s each on one H100.", "PBEsol transmission in our DFT code (162 atoms): 78 s on one H100.", "LAK transmission in our DFT code (162 atoms): 103 s on one H100.", "PBEsol+SOC transmission in our DFT code (162 atoms): 414 s on one H100."]}